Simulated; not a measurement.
{"formula": "K2CePu2S6", "space_group": "C2/m", "property": "magnetic ground state among collinear orders", "method": {"name": "r²SCAN+rVV10", "program": "dft", "known_error": "On compounds of Ce, Yb and the actinides in our tests, it told rightly whether a magnet has a net moment or is an antiferromagnet in 29 of 41, and gave moments to 30 of 43 that have no magnetic order."}, "notes": ["The moments are spins alone, and a site's is that within a sphere whose radius is about 0.4 of its atom's shortest bond.", "A label such as S1 counts that element's sites, in the structure's order.", "The values with spin–orbit coupling rest on a further run, with no atom moved and the spins started along c. All the others leave it out. A small change in Ce's spin doesn't show that the coupling matters little.", "The polarisation is averaged over about 0.1 eV.", "r²SCAN leaves the 4f electron of trivalent Ce at the Fermi level, which can make an insulator a metal. A partly filled 4f shell has several states in r²SCAN, and a calculation can end in one that is up to 0.1 eV per atom above the lowest.", "A partly filled 5f shell has several states in r²SCAN, and a calculation can end in one that is up to 0.1 eV per atom above the lowest, with another gap and another ranking of the magnetic orders.", "The moments on plutonium are the spins alone, without the orbital moment, which opposes the spin and is usually as large or larger. The real moments on plutonium, and their order, may be quite different, or they may vanish. With five 5f electrons plutonium's real moment is about 1 μB at most, and with six it is zero, so a larger spin here doesn't mean a larger real moment.", "r²SCAN+rVV10 can give a metal moments that are too large, or that the real one lacks, and can choose the wrong order.", "The moment on Ce is the spin alone, without the orbital moment, which opposes the spin and is usually larger."], "caution": "Some of these results are doubtful; see the notes after them.", "values": {"magnetic_order": "ferromagnetic", "kind_of_order_is_decided_in_this_method": true, "net_moment_μB_per_formula_unit": 10.0, "magnetisation_T": 0.36, "site_moments_μB": {"Ce": 0.74, "Pu": 4.48, "S1": -0.07, "S2": -0.07}, "spin_polarisation_at_fermi_level_percent": 100, "whole_band_gap_of_the_insulating_spin_eV": 2.99, "with_spin_orbit": {"sizes_of_spin_moments_μB": {"Ce": 0.7, "Pu": 4.31}, "net_spin_moment_μB_per_formula_unit": 9.68}, "without_it_on_the_same_k_points": {"sizes_of_spin_moments_μB": {"Ce": 0.74, "Pu": 4.48}, "net_spin_moment_μB_per_formula_unit": 10.0}, "list_of_orders": [{"order": "parallel spins with another filling of the orbitals", "energy_meV_per_magnetic_atom": -32}, {"order": "spins opposed in all of the Pu–Pu pairs at 4.03 Å, none of the Ce–Ce pairs at 7.67 Å and 1/3 of the Ce–Pu pairs at 4.10 Å", "energy_meV_per_magnetic_atom": -16.9}, {"order": "spins opposed in all of the Pu–Pu pairs at 4.03 Å, none of the Ce–Ce pairs at 7.67 Å and 2/3 of the Ce–Pu pairs at 4.10 Å", "energy_meV_per_magnetic_atom": -9.7}, {"order": "parallel spins", "energy_meV_per_magnetic_atom": 0}]}, "structure": {"cell": {"a": 7.15, "b": 12.22, "c": 7.665, "beta": 107.38}, "sites": [["K", "4g", 0, 0.1674, 0], ["Ce", "2c", 0, 0, 0.5], ["Pu", "4h", 0, 0.3352, 0.5], ["S", "4i", 0.2649, 0, 0.2978], ["S", "8j", 0.2331, 0.1714, 0.6977]], "relaxed_in": "r²SCAN+rVV10", "starting_structure": "a calculated one from the Alexandria database"}, "ground_state": {"method": "r²SCAN+rVV10", "program": "dft", "energy_above_hull_meV_per_atom": 28}, "notes_on_the_results": {"notes": ["By their coarse meshes of k-points, the list's energies can be several meV off.", "This is the lowest state found from 14 collinear starts. The list's distances and energies, per Ce or Pu atom, are from rougher runs with fewer k-points, on the structure relaxed from parallel spins. With the two compared states relaxed and with the full k-points, the best other state lies 14.8 meV per Ce or Pu atom higher. The list leaves out further states, from +0.1 up.", "It is a half-metal, with its gap in the minority spin. r²SCAN puts the filled 5f levels of plutonium too high and the empty ones too low, which can close a gap, and then makes its magnetic order and spin polarisation unreliable.", "Spin–orbit coupling takes the ground state's density of states at the Fermi level from 0.89 to 0.65 per eV per atom. So large a change may come from a sharp peak, and is then unreliable."]}}